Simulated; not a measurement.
{"formula": "Cd2SiS4", "space_group": "I-42m", "property": "band gap under pressure", "method": {"name": "r²SCAN+rVV10, from cells of slightly less and more volume with the shape and atoms relaxed, at 0 K", "program": "dft", "known_error": "In our tests of r²SCAN on nine mostly stiff crystals without moments, the gap's dE/d ln V was on average 1.0 eV from the measured one and its dE/dP 7 meV per GPa, though a soft crystal's error per GPa can be many times that."}, "notes": ["The remaining notes are on the crystal's structure and ground state.", "The gap in r²SCAN+rVV10 is typically 20 to 30% too narrow, by our tests."], "values": {"gap_slope_with_pressure_meV_per_GPa": 104, "gap_slope_with_log_volume_eV": -4.05, "least_direct_gap_slope_with_log_volume_eV": -2.16, "hydrostatic_bulk_modulus_GPa": 38.9}, "structure": {"cell": {"a": 5.929, "c": 9.642}, "sites": [["Cd", "4d", 0, 0.5, 0.25], ["Si", "2a", 0, 0, 0], ["S", "8i", 0.2235, 0.2235, 0.1046]], "relaxed_in": "r²SCAN+rVV10", "starting_structure": "a calculated one, made by putting other elements into a structure from the Materials Project or the Crystallography Open Database and relaxing it with the learned potential PET-OMat"}, "ground_state": {"method": "r²SCAN+rVV10", "program": "dft", "energy_above_hull_meV_per_atom": 7, "band_gap_eV": 2.65, "magnetic_order": "none"}, "notes_on_the_results": {"notes": ["With 2% less and more volume (steps of 0.02 in ln V), and the shape and atoms relaxed, the pressure changes by +0.81 and −0.75 GPa, which is a bulk modulus of 38.9 GPa. Each 1% of volume changes a by 0.37% and c by 0.27%.", "The r²SCAN+rVV10 gap changes by +80 meV when squeezed and by −82 meV when stretched, so dE/d ln V is −4.05 eV and dE/dP is 104.0 meV per GPa.", "The least direct gap changes by +41 meV when squeezed and by −46 meV when stretched, so its dE/d ln V is −2.16 eV and its dE/dP is 55.4 meV per GPa."]}, "run_times": {"this_property": ["r²SCAN+rVV10 relaxation in a fixed cell, 5 runs (7 atoms, 245 k-points): from 6 s (1 step) to 12 s (4 steps) on 16 vCPUs (Intel Xeon), summing to 41 s.", "r²SCAN+rVV10 single point with band energies, 3 runs (7 atoms, 75 k-points, bands at 38 k-points): 16 to 17 s each on 4 vCPUs (Intel Xeon), summing to 50 s.", "Together these used 14 vCPU-minutes."]}}